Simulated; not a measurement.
{"formula": "LaAu", "space_group": "Cmcm", "property": "plasma frequency and Fermi velocity", "method": {"name": "r²SCAN", "program": "The DFT code and BoltzTraP2 26.3.1", "known_error": "In our tests on 28 metals, its plasma frequencies missed the measured ones by 13% in the median and were mostly too high, most of all in the magnets Fe and FeSn, at 1.7 and 2.6 times the measured."}, "notes": ["BoltzTraP2 interpolated the bands from 318 irreducible k-points. The sums over the Fermi surface are at 300 K, without spin–orbit coupling. The plasma frequency is Drude's, unscreened. All electrons are taken to have one mean free path λ, which isn't calculated. Correlations that make electrons heavier are left out."], "values": {"plasma_frequency_eV": 4.02, "rms_fermi_velocity_1e5_m_per_s": 5.24, "resistivity_times_mean_free_path_1e-16_ohm_m2": 17.0, "lowest_plasma_frequency_eV": 3.85, "highest_plasma_frequency_eV": 4.22, "resistivity_times_mean_free_path_along_best_axis_1e-16_ohm_m2": 15.2, "resistivity_times_mean_free_path_along_worst_axis_1e-16_ohm_m2": 18.3}, "structure": {"cell": {"a": 3.992, "b": 11.548, "c": 4.811}, "sites": [["La", "4c", 0, 0.1349, 0.25], ["Au", "4c", 0, 0.4128, 0.25]], "relaxed_in": "r²SCAN", "starting_structure": "a calculated one from the Materials Project"}, "ground_state": {"method": "r²SCAN", "program": "dft", "energy_above_hull_meV_per_atom": 0, "magnetic_order": "none"}, "notes_on_the_results": {"notes": ["The plasma frequency is 4.22 eV along a, 3.98 along c and 3.85 along b, with a root mean square of 4.02.", "The resistivity times λ is 15.2 × 10⁻¹⁶ Ω m² along a, 17.8 along c and 18.3 along b, with a harmonic mean of 17.0."]}, "run_times": {"this_property": ["r²SCAN single point with band energies, 3 runs (4 atoms, 420 k-points): from 8 s (bands at 122 k-points) to 30 s (bands at 320 k-points) on 4 vCPUs (AMD EPYC), summing to 51 s.", "BoltzTraP2, band interpolation and Boltzmann transport, 2 runs (4 atoms, 4 bands): 3 s (122 irreducible k-points) and 4 s (318 irreducible k-points) on 4 vCPUs (AMD EPYC).", "Together these used 3.9 vCPU-minutes."]}}